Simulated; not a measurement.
{"formula": "C4H8N10O6", "space_group": "P2_1/c", "property": "spin–orbit splittings at the band edges", "method": {"name": "r²SCAN with spin–orbit coupling", "program": "dft", "known_error": "In our tests on 11 semiconductors with no atom heavier than tellurium, r²SCAN's split-off energies were typically 5% under the measured ones (in Carrier and Wei, arXiv:cond-mat/0403409), while its gaps are usually too narrow, and its spin splittings have had only one test against measurement (Sakano et al., arXiv:1205.3005)."}, "notes": ["The bands, and so the gap, were made self-consistent with spin–orbit coupling, with no atom moved.", "The crystal has an inversion, which with time reversal keeps every level twofold, so no band's spins are split.", "Coordinates of k are in the reciprocal axes of the conventional cell.", "The remaining notes are on the crystal's structure and ground state.", "In a crystal of molecules, the gap in r²SCAN+rVV10 was typically 35 to 45% narrower than by G₀W₀ in our tests."], "values": {"r²SCAN_gap_without_the_coupling_eV": 3.28, "r²SCAN_gap_with_the_coupling_eV": 3.28, "valence_top_at": "near k = (0.39, 0, −0.49)", "conduction_bottom_at": "near k = (0.53, 0.08, −0.39)", "valence_spin_splitting_meV": 0, "valence_spin_splitting_coefficient_α_eV_Å": 0, "conduction_spin_splitting_meV": 0, "conduction_spin_splitting_coefficient_α_eV_Å": 0}, "structure": {"cell": {"a": 5.011, "b": 17.902, "c": 6.25, "beta": 114.84}, "sites": [["C", "4e", 0.0698, 0.0331, 0.0632], ["C", "4e", 0.4097, 0.1088, 0.2904], ["H", "4e", 0.0975, 0.1986, 0.2025], ["H", "4e", 0.0607, 0.091, 0.6062], ["H", "4e", 0.3621, 0.1232, 0.7759], ["H", "4e", 0.5166, 0.5053, 0.755], ["O", "4e", 0.045, 0.7143, 0.8146], ["O", "4e", 0.2693, 0.0783, 0.6917], ["O", "4e", 0.4942, 0.7455, 0.0481], ["N", "4e", 0.0653, 0.5968, 0.4537], ["N", "4e", 0.1489, 0.1436, 0.187], ["N", "4e", 0.2928, 0.6993, -0.0271], ["N", "4e", 0.3217, 0.6292, 0.0527], ["N", "4e", 0.3605, 0.0376, 0.211]], "relaxed_in": "r²SCAN+rVV10", "starting_structure": "a measured one from the Crystallography Open Database"}, "ground_state": {"method": "r²SCAN+rVV10", "program": "dft", "energy_above_hull_meV_per_atom": 386, "magnetic_order": "none"}, "notes_on_the_results": {"notes": ["Without the coupling, neither edge is a threefold level that lies clear of the other bands, so no split-off energy is given.", "The remaining notes are on the crystal's structure and ground state.", "Its volume ends 7% smaller than in the measured structure from which it began. The calculation leaves out thermal and zero-point expansion."]}, "run_times": {"this_property": ["r²SCAN single point, 2 runs (56 atoms): 11 s (20 k-points) and 22 s (84 k-points) on 16 vCPUs (Intel Xeon).", "r²SCAN single point with band energies, 3 runs (56 atoms, 20 k-points): from 21 s (bands at 22 k-points) to 26 s (bands at 58 k-points) on 16 vCPUs (Intel Xeon), summing to 72 s.", "r²SCAN+SOC single point with band energies (56 atoms, 20 k-points, with a search for the band edges over many further k-points): 27 s on 16 vCPUs (Intel Xeon).", "Together these used 35 vCPU-minutes."]}}